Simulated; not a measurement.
{"series": "Scattering at the faces of TiSi2 (C54), with one adsorbed H in the cell", "what_changes": "the face", "about": "These values are gathered from the members' own records, and the series may have further members that aren't given here. A pair of members is compared in the methods that have both. The methods disagree on it if two put it in opposite orders, each by more than any stated margin, and it's otherwise too close to tell if one is within that margin. Signs are counted likewise. A percentage is null where the mean size is within the margin. Agreement between methods doesn't show that they're right.", "quantities": [{"quantity": "the defect's cross-section, in Å²", "methods_and_checks": ["Plane-wave PAW DFT in the DFT code gave the probabilities with which the face reflects each Bloch state at the Fermi level of a half-infinite crystal into each other one. Boltzmann's equation then gave what that costs a current along the face, with the crystal's own band velocities and one mean free path for all states. Nothing is fitted. Structures were relaxed in r²SCAN (with rVV10 under a sheet), in cells about 1 nm wide, but for steps and ordered layers. A learned potential first relaxed any defects and roughness, and annealed or melted any cover that was laid at random, which may have ordered. All methods share those structures. Faces and their endings were chosen by their geometry, and not by their energies. drift_lost is 0 for a face that keeps every electron's velocity along it, and 1 for a diffuse one, and it passes 1 where electrons are turned back. One minus it is the specularity that gives a thick film the same resistivity under Fuchs' boundary condition on this crystal's own Fermi surface. That isn't the one that the free-electron formula would fit, nor the share that keeps its wavevector. The added resistivity times the thickness is for one such face on a film that is much thicker than the mean free path, and doesn't depend on that path. Both are means over the current's directions in the face, unless one is named. A point defect's cross-section is the rise in drift_lost over the flat bare face's, times the area for each defect. The atoms are frozen. Left out are roughness on scales beyond the cell, any conduction by surface states or by a covering layer itself, collisions while an electron lingers at the face, and a thin film's own quantised bands. This method missed its lab check. The main method differed from 14 measured rises in resistivity of thin single-crystal films, of 6 elemental metals, by a factor of 1.8 on average (all too low), with a guessed roughness or cover and the other face diffuse. In the one magnet it was over fourfold too low. It differed from 12 measured effects of covering or roughening a face by a factor of 2.0 on average, and on differences between one metal's covers did hardly better than predicting none. Nearly all of those measurements are from one laboratory. No compound has a firm check. Earlier calculations of scattering at faces missed too. For adsorbates in eight small cells, a cutoff of 570 eV, a thicker slab and a denser self-consistent mesh each moved drift_lost by at most 1.5%, four times the summed k-points by at most 3% (but one bare face's by 7%), and a deeper and finer relaxation by at most 6%. Cells 1.5 times as wide moved it by at most 3% for four rough faces and by +13% for an oxidised one, and raised four lone adsorbates' cross-sections by 0 to 23%. A smearing of 0.2 eV can itself change a face's reflections. Quantum wave packets, in tight-binding models fitted to DFT, were run on wide unrelaxed films 4 to 10 nm thick, with a lifetime of 15 fs. Their rise over the bulk's resistivity was the following multiple of this model's for the same finite film: 1.07 to 1.4 for rough Cu(111) and Cu(100), 1.4 to 1.6 for rough Rh(111), 1.6 to 2.4 for rough Mo(100), 0.8 to 0.9 for flat Cu(111), 1.2 to 1.3 for flat Rh(111), and 1.6 to 1.9 for flat Mo(100). On flat Cu(100) they gave a rise of 2 to 4%, where this model gives under 0.5%."], "members": [{"member": "TiSi2(001)", "note": "It has one in each 157 Å². In this cell the flat bare face is reconstructed, with its outermost atoms 0.16 Å rms off the crystal's period. It may differ in another cell or when warm.", "r²SCAN": 19.2, "PBEsol": 18.4, "LAK": 20.3}, {"member": "TiSi2(010), ending in Si that lies 0.72 Å above the next layer, of Ti", "note": "It has one in each 163 Å². In this cell the flat bare face is reconstructed, with 4 of its atoms over 0.8 Å from any of the crystal's sites. It may differ in another cell or when warm.", "r²SCAN": 17.4, "PBEsol": 17.6, "LAK": 17.0}], "agreement": {"margin": 1.5, "all methods": {"on_each_member's_sign": {"agree": 2, "disagree": 0}, "on_each_pair's_order": {"agree": 0, "disagree": 0, "too_close_to_tell": 1}}, "PBEsol against r²SCAN": {"on_each_member's_sign": {"agree": 2, "disagree": 0}, "on_each_pair's_order": {"agree": 0, "disagree": 0, "too_close_to_tell": 1}, "mean_difference": -0.3, "mean_absolute_difference_as_percent_of_the_mean_size": 2.7, "mean_absolute_difference_in_changes_between_members_as_percent_of_their_mean_size": 55.6}, "LAK against r²SCAN": {"on_each_member's_sign": {"agree": 2, "disagree": 0}, "on_each_pair's_order": {"agree": 1, "disagree": 0}, "mean_difference": 0.35, "mean_absolute_difference_as_percent_of_the_mean_size": 4.1, "mean_absolute_difference_in_changes_between_members_as_percent_of_their_mean_size": 83.3}}}, {"quantity": "the rise in resistivity times thickness for one defect on each nm², in µΩ cm nm", "methods_and_checks": ["Plane-wave PAW DFT in the DFT code gave the probabilities with which the face reflects each Bloch state at the Fermi level of a half-infinite crystal into each other one. Boltzmann's equation then gave what that costs a current along the face, with the crystal's own band velocities and one mean free path for all states. Nothing is fitted. Structures were relaxed in r²SCAN (with rVV10 under a sheet), in cells about 1 nm wide, but for steps and ordered layers. A learned potential first relaxed any defects and roughness, and annealed or melted any cover that was laid at random, which may have ordered. All methods share those structures. Faces and their endings were chosen by their geometry, and not by their energies. drift_lost is 0 for a face that keeps every electron's velocity along it, and 1 for a diffuse one, and it passes 1 where electrons are turned back. One minus it is the specularity that gives a thick film the same resistivity under Fuchs' boundary condition on this crystal's own Fermi surface. That isn't the one that the free-electron formula would fit, nor the share that keeps its wavevector. The added resistivity times the thickness is for one such face on a film that is much thicker than the mean free path, and doesn't depend on that path. Both are means over the current's directions in the face, unless one is named. A point defect's cross-section is the rise in drift_lost over the flat bare face's, times the area for each defect. The atoms are frozen. Left out are roughness on scales beyond the cell, any conduction by surface states or by a covering layer itself, collisions while an electron lingers at the face, and a thin film's own quantised bands. This method missed its lab check. The main method differed from 14 measured rises in resistivity of thin single-crystal films, of 6 elemental metals, by a factor of 1.8 on average (all too low), with a guessed roughness or cover and the other face diffuse. In the one magnet it was over fourfold too low. It differed from 12 measured effects of covering or roughening a face by a factor of 2.0 on average, and on differences between one metal's covers did hardly better than predicting none. Nearly all of those measurements are from one laboratory. No compound has a firm check. Earlier calculations of scattering at faces missed too. For adsorbates in eight small cells, a cutoff of 570 eV, a thicker slab and a denser self-consistent mesh each moved drift_lost by at most 1.5%, four times the summed k-points by at most 3% (but one bare face's by 7%), and a deeper and finer relaxation by at most 6%. Cells 1.5 times as wide moved it by at most 3% for four rough faces and by +13% for an oxidised one, and raised four lone adsorbates' cross-sections by 0 to 23%. A smearing of 0.2 eV can itself change a face's reflections. Quantum wave packets, in tight-binding models fitted to DFT, were run on wide unrelaxed films 4 to 10 nm thick, with a lifetime of 15 fs. Their rise over the bulk's resistivity was the following multiple of this model's for the same finite film: 1.07 to 1.4 for rough Cu(111) and Cu(100), 1.4 to 1.6 for rough Rh(111), 1.6 to 2.4 for rough Mo(100), 0.8 to 0.9 for flat Cu(111), 1.2 to 1.3 for flat Rh(111), and 1.6 to 1.9 for flat Mo(100). On flat Cu(100) they gave a rise of 2 to 4%, where this model gives under 0.5%."], "members": [{"member": "TiSi2(001)", "note": "It has one in each 157 Å². In this cell the flat bare face is reconstructed, with its outermost atoms 0.16 Å rms off the crystal's period. It may differ in another cell or when warm.", "r²SCAN": 3.15, "PBEsol": 3.04, "LAK": 3.32}, {"member": "TiSi2(010), ending in Si that lies 0.72 Å above the next layer, of Ti", "note": "It has one in each 163 Å². In this cell the flat bare face is reconstructed, with 4 of its atoms over 0.8 Å from any of the crystal's sites. It may differ in another cell or when warm.", "r²SCAN": 3.37, "PBEsol": 3.4, "LAK": 3.28}], "agreement": {"margin": 0.2, "all methods": {"on_each_member's_sign": {"agree": 2, "disagree": 0}, "on_each_pair's_order": {"agree": 0, "disagree": 0, "too_close_to_tell": 1}}, "PBEsol against r²SCAN": {"on_each_member's_sign": {"agree": 2, "disagree": 0}, "on_each_pair's_order": {"agree": 1, "disagree": 0}, "mean_difference": -0.04, "mean_absolute_difference_as_percent_of_the_mean_size": 2.1, "mean_absolute_difference_in_changes_between_members_as_percent_of_their_mean_size": 63.6}, "LAK against r²SCAN": {"on_each_member's_sign": {"agree": 2, "disagree": 0}, "on_each_pair's_order": {"agree": 0, "disagree": 0, "too_close_to_tell": 1}, "mean_difference": 0.04, "mean_absolute_difference_as_percent_of_the_mean_size": 4.0, "mean_absolute_difference_in_changes_between_members_as_percent_of_their_mean_size": 118.2}}}]}